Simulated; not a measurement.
{"formula": "ZnAu2F8", "space_group": "P2_1/c", "property": "effective masses", "method": {"name": "r²SCAN without spin–orbit coupling or phonons, as the bare bands' conductivity masses, averaged over each edge's carriers at 300 K", "program": "The DFT code and BoltzTraP2 26.3.1"}, "notes": ["A carrier's mass is the harmonic mean over directions.", "The distance to the next band is the least at one k-point, among the states within 0.1 eV of the edge.", "Spin–orbit coupling on its heavy atoms can change the masses markedly.", "Spin–orbit coupling splits a degenerate valence top, and can make the holes' density-of-states mass lighter.", "Values are capped at 50 mₑ. A heavier mass is only rough, and the interpolation's noise can make it far too light.", "Coordinates of k are in the reciprocal axes of the conventional cell.", "The remaining notes are on the crystal's structure and ground state.", "In our tests on compounds of Rh, Ir, Pd, Pt or Au with oxygen or a halogen, the gap in r²SCAN was typically 30 to 50% narrower than HSE06's, which may itself be too wide."], "caution": "Some of these results are doubtful; see the notes after them.", "structure": {"cell": {"a": 5.516, "b": 5.509, "c": 10.774, "beta": 109.75}, "sites": [["Zn", "2a", 0, 0, 0], ["Au", "4e", 0.3673, 0.2053, 0.3369], ["F", "4e", 0.0675, 0.0993, 0.1915], ["F", "4e", 0.1654, 0.2048, 0.4562], ["F", "4e", 0.3291, 0.6899, 0.5197], ["F", "4e", 0.4355, 0.6994, 0.2781]], "relaxed_in": "r²SCAN", "starting_structure": "a measured one from the Crystallography Open Database"}, "values": {"electron_mass_mₑ": 1.7, "electron_masses_by_direction_mₑ": {"at 30° from the normal to the bc plane": 0.83, "at 30° from c": 1.7, "along b": 38}, "electron_density_of_states_mass_mₑ": 3.3, "effective_density_of_conduction_states_at_300_K_per_cm3": 1.5e+20, "conduction_bottom_at": "zone-boundary point k = (0.5, 0, 0)", "distance_to_the_next_conduction_band_eV": 0.0, "hole_mass_mₑ": 5.0, "hole_masses_by_direction_mₑ": {"along b": 2.1, "at 31° from c": 9.0, "at 31° from the normal to the bc plane": "over 50"}, "hole_density_of_states_mass_mₑ": 11, "effective_density_of_valence_states_at_300_K_per_cm3": 8.7e+20, "valence_top_at": "zone-boundary point k = (0, 0.5, 0.5)", "distance_to_the_next_valence_band_eV": 0.0}, "ground_state": {"method": "r²SCAN", "program": "dft", "energy_above_hull_meV_per_atom": 0, "magnetic_order": "none"}, "notes_on_the_results": {"notes": ["Holes, whose edge lies at the zone-boundary point k = (0, 0.5, 0.5): 2.12 mₑ along b, 8.97 at 31° from c and 52 at 31° from the normal to the bc plane, with a harmonic mean of 4.98. Their density-of-states mass, with all bands and valleys, is 10.7 mₑ. Two bands meet at the edge.", "The gap of these bands, 2.31 eV, is well under HSE06's with spin–orbit coupling, 3.86, so their edges may be other states than the real ones, or have other shapes.", "The remaining notes are on the crystal's structure and ground state.", "Learned potentials relaxed some other structures of this formula and put them higher, and DFT didn't calculate them, so one may still be lower."], "on_the_method": {"known_error": "We have no test on bands as narrow as its holes', whose masses depend strongly on the functional, and whose real carriers often hop as small polarons."}}, "run_times": {"this_property": ["r²SCAN single point with band energies, 5 runs (22 atoms, 36 k-points): from 7 s (bands at 57 k-points) to 54 s (bands at 282 k-points) on 16 vCPUs (AMD EPYC), summing to 2.4 min.", "BoltzTraP2, band interpolation and Boltzmann transport (22 atoms, 12 bands, 554 irreducible k-points): 6 s on 4 vCPUs (AMD EPYC).", "Together these used 39 vCPU-minutes."]}}